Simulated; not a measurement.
{"formula": "SrYPd4", "space_group": "F-43m", "property": "plasma frequency and Fermi velocity", "method": {"name": "r²SCAN", "program": "The DFT code and BoltzTraP2 26.3.1", "known_error": "In our tests on 28 metals, its plasma frequencies missed the measured ones by 13% in the median and were mostly too high, most of all in the magnets Fe and FeSn, at 1.7 and 2.6 times the measured."}, "notes": ["BoltzTraP2 interpolated the bands from 165 irreducible k-points. The sums over the Fermi surface are at 300 K, without spin–orbit coupling. The plasma frequency is Drude's, unscreened. All electrons are taken to have one mean free path λ, which isn't calculated. Correlations that make electrons heavier are left out."], "values": {"plasma_frequency_eV": 3.89, "rms_fermi_velocity_1e5_m_per_s": 4.51, "resistivity_times_mean_free_path_1e-16_ohm_m2": 15.7}, "structure": {"cell": {"a": 7.751}, "sites": [["Sr", "4a", 0, 0, 0], ["Y", "4c", 0.25, 0.25, 0.25], ["Pd", "16e", 0.6246, 0.6246, 0.6246]], "relaxed_in": "r²SCAN", "starting_structure": "a calculated one from the Alexandria database"}, "ground_state": {"method": "r²SCAN", "program": "dft", "energy_above_hull_meV_per_atom": 98, "magnetic_order": "none"}, "notes_on_the_results": {"notes": ["On their own k-mesh, these sums have 0.55 states per eV and atom at the Fermi level."]}, "run_times": {"this_property": ["r²SCAN single point with band energies, 5 runs (6 atoms, 7×7×7 k-mesh): from 10 s (bands at 35 k-points) to 38 s (bands at 320 k-points) on 4 vCPUs (AMD EPYC), summing to 1.9 min.", "BoltzTraP2, band interpolation and Boltzmann transport, 3 runs (6 atoms, 6 bands): from 6 s (165 irreducible k-points) to 7 s (72 irreducible k-points) on 4 vCPUs (AMD EPYC), summing to 20 s.", "Together these used 8.8 vCPU-minutes."]}}